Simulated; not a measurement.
{"formula": "C15H22O3", "space_group": "P1", "property": "relaxed structure and formation energy", "method": {"name": "r²SCAN+rVV10", "program": "dft", "known_error": "On molecular and organic crystals with hydrogen in our tests, none with a Hubbard U, it put 14 formation energies 0.1 eV per atom below their measured enthalpies, and made volumes 5% too small, on average. Its competing phases and elements may have used any of our builds. Put on one zero, their energies agreed within 0.13 meV per atom in nine of ten, but about one magnetic run in fifty ended in another state."}, "notes": ["The hull is built from a list of measured and predicted phases of these elements, in the same method. Most of those were relaxed by a learned potential and then loosely by DFT, which in a few left the potential's cell as it was.", "The formation energy leaves out zero-point energy, which matters with so much hydrogen.", "The cohesive energy is relative to free atoms, and not to free molecules.", "An organic compound can lie far above the hull and still keep, since its bonds change only over high barriers.", "The groups are judged by their atoms' distances, and leave out bonds to metals.", "A label such as C1 counts that element's sites, in the structure's order.", "The formation energy is relative to graphite, H₂ molecules and O₂ molecules.", "Our list of phases has no other structure of this formula, so none was compared.", "In a crystal of molecules, the gap in r²SCAN+rVV10 was typically 35 to 45% narrower than by G₀W₀ in our tests."], "structure": {"cell": {"a": 6.005, "b": 6.628, "c": 8.562, "alpha": 105.57, "beta": 90.78, "gamma": 90.38}, "sites": [["C", "1a", 0, 0, 0], ["C", "1a", 0.0178, 0.6292, 0.3758], ["C", "1a", 0.06, 0.337, 0.5766], ["C", "1a", 0.1662, 0.4672, 0.7333], ["C", "1a", 0.1951, 0.4644, 0.343], ["C", "1a", 0.2165, 0.3215, 0.4379], ["C", "1a", 0.3421, 0.4517, 0.2149], ["C", "1a", 0.3869, 0.1718, 0.4095], ["C", "1a", 0.431, 0.0256, 0.5136], ["C", "1a", 0.5042, 0.2984, 0.1814], ["C", "1a", 0.5262, 0.1625, 0.2791], ["C", "1a", 0.6083, 0.8713, 0.9265], ["C", "1a", 0.672, 0.2513, 0.0484], ["C", "1a", 0.7152, 0.0154, 0.2216], ["C", "1a", 0.7569, 0.0306, 0.0471], ["H", "1a", 0.0248, 0.0169, 0.8776], ["H", "1a", 0.016, 0.7166, 0.5037], ["H", "1a", 0.0205, 0.1818, 0.591], ["H", "1a", 0.046, 0.7409, 0.3051], ["H", "1a", 0.057, 0.8454, 0.0038], ["H", "1a", 0.1054, 0.1158, 0.0838], ["H", "1a", 0.1147, 0.5081, 0.9645], ["H", "1a", 0.198, 0.6278, 0.7256], ["H", "1a", 0.3065, 0.0334, 0.6064], ["H", "1a", 0.3276, 0.4019, 0.7535], ["H", "1a", 0.4517, 0.5955, 0.0565], ["H", "1a", 0.4388, 0.8629, 0.4403], ["H", "1a", 0.4334, 0.9107, 0.951], ["H", "1a", 0.5928, 0.0626, 0.5758], ["H", "1a", 0.6041, 0.2563, 0.93], ["H", "1a", 0.6429, 0.8807, 0.803], ["H", "1a", 0.6799, 0.8548, 0.2251], ["H", "1a", 0.7796, 0.6044, 0.9029], ["H", "1a", 0.8102, 0.3644, 0.0753], ["H", "1a", 0.8646, 0.0669, 0.2975], ["H", "1a", 0.8507, 0.5613, 0.3453], ["H", "1a", 0.9014, 0.406, 0.5551], ["O", "1a", 0.023, 0.468, 0.8651], ["O", "1a", 0.316, 0.5881, 0.1206], ["O", "1a", 0.6307, 0.6612, 0.9353]], "relaxed_in": "r²SCAN+rVV10", "before_relaxation": {"source": "a measured one from the Crystallography Open Database", "space_group": "P1", "cell": {"a": 6.07, "b": 6.794, "c": 8.653, "alpha": 104.18, "beta": 90.36, "gamma": 90.07}, "sites": [["C", "1a", 0, 0, 0], ["C", "1a", 0.0215, 0.6112, 0.3656], ["C", "1a", 0.0711, 0.3327, 0.5753], ["C", "1a", 0.1707, 0.4689, 0.7252], ["C", "1a", 0.2007, 0.4527, 0.3377], ["C", "1a", 0.2248, 0.316, 0.4361], ["C", "1a", 0.3455, 0.4385, 0.2101], ["C", "1a", 0.394, 0.1705, 0.4085], ["C", "1a", 0.4373, 0.0277, 0.5149], ["C", "1a", 0.5075, 0.2898, 0.1789], ["C", "1a", 0.5313, 0.1586, 0.2785], ["C", "1a", 0.612, 0.8747, 0.9329], ["C", "1a", 0.6727, 0.244, 0.0459], ["C", "1a", 0.7184, 0.0143, 0.222], ["C", "1a", 0.7586, 0.029, 0.0486], ["H", "1a", 0.0161, 0.0119, 0.89], ["H", "1a", 0.0255, 0.6884, 0.4772], ["H", "1a", 0.0436, 0.196, 0.5925], ["H", "1a", 0.0451, 0.7035, 0.2962], ["H", "1a", 0.0489, 0.8653, 0.0076], ["H", "1a", 0.0899, 0.1043, 0.0712], ["H", "1a", 0.1009, 0.5011, 0.9418], ["H", "1a", 0.1908, 0.6077, 0.7105], ["H", "1a", 0.3167, 0.0376, 0.5912], ["H", "1a", 0.3168, 0.4163, 0.7467], ["H", "1a", 0.4348, 0.5812, 0.0657], ["H", "1a", 0.4466, 0.8881, 0.4495], ["H", "1a", 0.4559, 0.9137, 0.954], ["H", "1a", 0.5764, 0.0649, 0.5728], ["H", "1a", 0.6021, 0.2432, 0.9423], ["H", "1a", 0.645, 0.8821, 0.8225], ["H", "1a", 0.6776, 0.8741, 0.2249], ["H", "1a", 0.7627, 0.6265, 0.9071], ["H", "1a", 0.7941, 0.3448, 0.066], ["H", "1a", 0.8516, 0.0556, 0.2888], ["H", "1a", 0.8778, 0.5445, 0.3414], ["H", "1a", 0.9283, 0.3893, 0.5514], ["O", "1a", 0.0274, 0.474, 0.8566], ["O", "1a", 0.3165, 0.5708, 0.1129], ["O", "1a", 0.6392, 0.6694, 0.9437]]}}, "values": {"formation_energy_eV_per_atom": -0.256, "energy_above_hull_meV_per_atom": 113, "cohesive_energy_eV_per_atom": 4.65, "band_gap_eV": 4.07, "gap_is_direct": false, "least_direct_gap_eV": 4.11, "density_g_per_cm3": 1.27, "volume_Å3_per_atom": 8.21, "magnetic_order": "none", "covalent_groups_of_non_metals_per_formula_unit": {"C15H22O3": 1}, "dimensions_of_bonding": 0, "is_polar": true, "nearest_neighbours_Å": {"H–O": 0.98, "C–H": 1.09, "C–O": 1.37, "C–C": 1.39}, "neighbours": {"C1, C2 and C9": "3 H at 1.09 to 1.10 Å and 1 C at 1.50 to 1.52 Å", "C3, C13 and C14": "2 H at 1.09 to 1.10 Å (106 to 107° apart) and 2 C at 1.50 to 1.55 Å (C–C–C 104 to 110°)", "C4 and C12": "2 H at 1.09 to 1.10 Å (107 to 108° apart), 1 O at 1.42 to 1.43 Å and 1 C at 1.52 to 1.53 Å (O–C–C 109 to 114°)", "C5, C6, C8, C10 and C11": "3 C at 1.39 to 1.51 Å", "C7": "1 O at 1.37 Å and 2 C at 1.39 and 1.40 Å", "C15": "4 C (1 at 1.52, 1 at 1.53 and 2 at 1.55 Å)", "H1, H2, H3, H4, H5, H6, H8, H9, H10, H12, H13, H14, H15, H16, H17, H19, H20, H21 and H22": "1 C at 1.09 to 1.10 Å", "H7": "1 O at 0.98 Å, facing 1 O at 1.76 Å (O–H···O 170°)", "H11 and H18": "1 O at 0.99 to 1.00 Å, facing 1 O at 1.64 to 1.71 Å (O–H···O 163 to 168°)", "O1, O2 and O3": "1 H at 0.98 to 1.00 Å and 1 C at 1.37 to 1.43 Å"}, "lowest_mixture_of_other_formulas": [{"formula": "CH4", "space_group": "I-43m", "share_of_atoms": 0.5, "formation_energy_eV_per_atom": -0.258, "structure_is_from": "the Materials Project"}, {"formula": "C", "share_of_atoms": 0.275}, {"formula": "H2O", "space_group": "R-3", "share_of_atoms": 0.225, "formation_energy_eV_per_atom": -1.067, "structure_is_from": "the Materials Project"}], "energy_above_that_mixture_meV_per_atom": 113}, "measured": ["Measured at 123 K: a = 6.070 Å, b = 6.794 Å, c = 8.653 Å, α = 104.18°, β = 90.36° and γ = 90.07° (Pettit et al., Journal of natural products, 2010; COD 1502819). The relaxed volume is 5.1% smaller. In the measured cell, the relaxed fractional coordinates put every atom but H within 0.11 Å of its measured place, and every H within 0.24 Å. A measured place of H is often rough, above all where it was found with X-rays, which hardly see H and put it too near the atom that it is bonded to."], "notes_on_the_results": {"notes": ["DFT reaches this structure both by itself and after a learned potential has taken the relaxation's first steps. No distortion of lower symmetry was looked for, except any that an order of spins or orbitals brings, so the crystal may be unstable against one.", "Its volume ends 5% smaller than in the measured structure from which it began. The calculation leaves out thermal and zero-point expansion.", "The strongest bonds, judged by their lengths, form separate C₁₅H₂₂O₃ groups, and the shortest contact between those is H–O at 1.64 Å. Between atoms other than H it is O–O at 2.61 Å.", "No moments survive from a start with parallel spins.", "The band gap is indirect, from the zone-boundary point k = (0.5, 0, −0.5) to the zone-boundary point k = (0.5, 0.5, −0.5). The least direct gap lies at the zone-boundary point k = (0.5, 0, −0.5). Here k is in the reciprocal axes of the conventional cell."]}, "run_times": {"relaxation_and_ground_state": ["The learned potential PET-MAD, first guess at the structure, which DFT may not use (40 atoms): 87 s on 4 vCPUs (AMD EPYC).", "r²SCAN+rVV10 single point, 2 runs (40 atoms, 32 k-points, spin-polarised): 13 s each on 16 vCPUs (AMD EPYC).", "r²SCAN+rVV10 relaxation, 3 runs (40 atoms): from 12 s (18 k-points, 9 steps) to 24 s (120 k-points, 2 steps) on 16 vCPUs (AMD EPYC), summing to 58 s.", "r²SCAN+rVV10 single point with band energies, 2 runs (40 atoms, 36 k-points): 11 s (bands at 37 k-points) and 12 s (bands at 114 k-points) on 16 vCPUs (AMD EPYC).", "Together these used 34 vCPU-minutes."]}}